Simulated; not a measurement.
{"formula": "MnAsO4", "space_group": "Cc", "property": "band gap", "method": {"name": "HSE06, without phonons or spin–orbit coupling", "program": "dft", "known_error": "In our tests on 44 magnetic insulators of 3d metals, HSE06 missed the measured gap, mostly an edge of absorption, by 0.7 eV on average, and was usually too wide."}, "notes": ["The least direct gap is taken within one spin.", "HSE06's band edges were sought on its k-mesh, at points where the ground state's bands lie at or near their edges, and where its own levels pointed to a narrower gap. So a place that symmetry doesn't fix is usually taken from those bands, and is only rough.", "Excitations within a partly filled d shell can absorb light far below this gap.", "Coordinates of k are in the reciprocal axes of the conventional cell.", "The remaining notes are on the crystal's structure and ground state.", "r²SCAN+U can choose the wrong magnetic order, or give one to a crystal that really has none."], "values": {"band_gap_eV": 2.84, "gap_type": "between opposite spins", "valence_top_at": "near k = (0.24, 1, −0.09)", "conduction_bottom_at": "Γ", "least_direct_gap_eV": 2.92, "least_direct_gap_at": "near k = (0.44, 1, −0.2)", "sizes_of_the_largest_moments_within_atomic_spheres_μB": {"Mn": 3.36}}, "structure": {"cell": {"a": 5.625, "b": 10.005, "c": 5.531, "beta": 119.83}, "sites": [["Mn", "4a", 0, 0.1232, 0], ["As", "4a", 0.0616, 0.3552, 0.583], ["O", "4a", 0.1459, 0.2948, 0.3396], ["O", "4a", 0.1754, 0.2274, 0.8325], ["O", "4a", 0.3534, 0.458, 0.7132], ["O", "4a", 0.3611, 0.0488, 0.1658]], "relaxed_in": "r²SCAN+U (U = 1.7 eV on Mn)", "starting_structure": "a calculated one from the Alexandria database"}, "ground_state": {"method": "r²SCAN+U", "program": "dft", "energy_above_hull_meV_per_atom": 72, "band_gap_eV": 1.48, "magnetic_order": "ferromagnetic", "kind_of_order_is_decided_in_this_method": false}, "notes_on_the_results": {"notes": ["The valence top is in the majority spin, and the conduction bottom in the other.", "The remaining notes are on the crystal's structure and ground state.", "The crystal's relaxation began in space group I4_1md with 12 atoms in the primitive cell, and didn't keep that symmetry.", "The crystal lies 72 meV per atom above another structure of this formula, a measured one (COD 4344916) in space group P2_1/c.", "The gap depends on the magnetic order: on the k-points of the final runs in r²SCAN+U, an order with opposed spins at +4.3 meV per Mn has a gap about 0.4 eV wider than the given order's."]}, "run_times": {"this_property": ["HSE06 single point with band energies (12 atoms, 63 k-points, bands at 7 k-points, spin-polarised): 61 s on 16 vCPUs (Intel Xeon)."]}}